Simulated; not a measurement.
{"formula": "WRhIr2", "space_group": "Ama2", "property": "electric field gradients and quadrupole couplings", "method": {"name": "r²SCAN", "program": "dft", "known_error": "These runs use's own PAW data, which differ from the ground state's."}, "notes": ["The gradients are for atoms at rest. Vzz is the tensor's principal value of largest size. A coupling is the size of eQVzz/h, for the isotope's tabulated quadrupole moment Q (Stone, IAEA, INDC(NDS)-0833, 2021). A site's number counts its element's sites in the structure's order.", "Spin–orbit coupling is left out, which can move the gradients at and beside W and Ir. In our tests it moved some heavy elements' by next to nothing, and Bi's in Bi₂Se₃ by over half.", "We haven't compared a gradient at W with measurement, so the known error doesn't cover it."], "caution": "Some of these results are doubtful; see the notes after them.", "values": {"sites": {"W": {"Vzz_1e21_V_per_m2": -6.98, "asymmetry": 0.95}, "Rh": {"Vzz_1e21_V_per_m2": -1.45, "asymmetry": 0.85}, "Ir1": {"Vzz_1e21_V_per_m2": -5.3, "asymmetry": 0.86, "Vzz_axis": "along a", "isotope": "191Ir", "quadrupole_coupling_size_MHz": 105, "highest_NQR_line_MHz": 58.4}, "Ir2": {"Vzz_1e21_V_per_m2": -6.35, "asymmetry": 0.46, "Vzz_axis": "along a", "isotope": "191Ir", "quadrupole_coupling_size_MHz": 125, "highest_NQR_line_MHz": 64.8}}}, "structure": {"cell": {"a": 4.381, "b": 9.522, "c": 5.487}, "sites": [["W", "4b", 0.25, 0.1674, 0], ["Rh", "4b", 0.25, 0.4172, 0.2531], ["Ir", "4b", 0.25, 0.1667, 0.502], ["Ir", "4b", 0.25, 0.4178, 0.7525]], "relaxed_in": "r²SCAN", "starting_structure": "a calculated one from the Open Quantum Materials Database"}, "ground_state": {"method": "r²SCAN", "program": "dft", "energy_above_hull_meV_per_atom": 0, "magnetic_order": "none"}, "notes_on_the_results": {"notes": ["By Löwdin's projections in the DFT code, Ir1's d orbitals hold 7.87 electrons, and dxy + dx²−y² − (dxz + dyz)/2 − dz² is +0.03, with z along the axis of Vzz; Ir2's d orbitals hold 7.86 electrons, and dxy + dx²−y² − (dxz + dyz)/2 − dz² is +0.04, with z along the axis of Vzz. These counts move charge from anions to cations, so they compare only between sites with like neighbours, and to about 0.03 electron. A positive imbalance makes Vzz more positive, but uneven p orbitals, which aren't counted, often outweigh it.", "The gradient at Ir1 and Ir2 is less sure than the known error says.", "At W and Rh, a coarser mesh of k-points may change the gradient by up to a quarter, or by 0.04 × 10²¹ V/m² where it is small.", "Where the asymmetry is near 1, Vzz's sign and axis say little."]}, "run_times": {"this_property": ["r²SCAN single point with electric field gradients (8 atoms, 3,510 k-points): 2.8 min on 4 vCPUs (Intel Xeon).", "r²SCAN single point with electric field gradients on a coarser k-mesh as a check (8 atoms, 1,728 k-points): 2.8 min on 4 vCPUs (Intel Xeon).", "r²SCAN single point (8 atoms, 768 k-points): 60 s on 4 vCPUs (AMD EPYC).", "Together these used 26 vCPU-minutes."]}}